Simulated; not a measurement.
{"material": "amorphous Nb₀.₈Ba₀.₂O₁.₆N₀.₄ on 4H-SiC", "family": "amorphous insulators on GaN and silicon carbide", "design": {"channel": "4H-SiC", "host": "Nb", "guest": "Ba", "share": 0.2, "nitrogen": 0.2}, "what": "one cell of amorphous Nb₀.₈Ba₀.₂O₁.₆N₀.₄", "formula": "Ba7Nb28N14O56", "method": "Quenched from the melt with the learned potential PET-MAD, which also gave the vibrations, and relaxed with its cell in r²SCAN (our DFT code). The gap with vibrations is from one snapshot, so its difference from the gap at rest is noisy. A gap is at Γ. It passes over one filled level for every 20 anions, and up to as many empty ones that are spread over fewer than ten atoms. The optical permittivity is from r²SCAN in VASP.", "check_against_measurements": {"summary": "Barriers for holes were compared with 18 photoemission values from three groups, mostly of simple oxides on GaN. A change of insulator within one group's values was 0.63 eV off, against 1.03 eV for predicting no change, but among the metal oxides alone it was hardly better than predicting no change. Barriers for electrons failed the same check (1.6 eV off, no better than no change), and oxynitrides, the interface's own dipole and the other properties are unchecked.", "properties": {"barrier for holes": {"bar": "missed, with an error in a change of 0.63 eV, where 0.5 was allowed and predicting no change gives 1.03", "least_change_taken_as_resolved": "0.65 eV"}}, "failed": {"barrier for electrons": "an error in a change of 1.63 eV, against a bar of 0.50 and 1.60 for predicting no change"}}, "known_limit": "Against 12 measured cases on GaN and SiC, ten of this method's conduction edges were within about 0.8 eV, as often high as low. MgO's was about 3 eV too low, and that of an oxide of Al and Ti 1.5 eV too high. So a change in the barrier for electrons between insulators was no better than predicting none.", "caveats": ["By our own rule, a cell is partly crystallised if its cations' strongest Bragg peak is over half a perfect crystal's. Glassy ones have 0.15 to 0.4 of it, and some lie between.", "The hybrid's gaps of these glasses can miss those of real films by about 2 eV either way. Silica's is 9.9 eV against a measured 8.9 (Afanas'ev and Stesmans, 2000), and MgO's barriers on GaN are 2.3 eV for holes and 0.1 for electrons, against a measured 1.2 and 2.8 (Supardan and colleagues, 2019)."], "quench_ps": 14.4, "partly_crystallised": false, "gap_ev": {"r2scan": 3.011, "hse06": 3.825, "dielectric_dependent_pbe0": 4.171, "dielectric_dependent_pbe0_with_vibrations": 3.881}, "cations": {"Ba": {"anions_around": 7.429, "median_bond_angstrom": 2.808}, "Nb": {"anions_around": 5.5, "median_bond_angstrom": 1.965}}, "largest_force_left_ev_angstrom": 0.582, "structure_from_learned_potential": {"lattice_angstrom": [[12.234, 0.0, 0.0], [0.0, 12.234, 0.0], [0.0, 0.0, 12.234]], "sites_fractional": [["O", 0.3456, 0.365, 0.4965], ["Ba", 0.4887, 0.6689, 0.5233], ["Nb", 0.6555, 0.9184, 0.9845], ["O", 0.8936, 0.679, 0.0303], ["Nb", 0.2459, 0.213, 0.8747], ["Nb", 0.0621, 0.1959, 0.1765], ["N", 0.7709, 0.9486, 0.097], ["O", 0.7322, 0.4577, 0.7287], ["O", 0.2448, 0.5616, 0.5716], ["N", 0.0815, 0.7144, 0.4177], ["O", 0.8381, 0.2966, 0.8873], ["O", 0.4057, 0.1407, 0.1394], ["O", 0.2019, 0.2329, 0.0631], ["Nb", 0.4049, 0.5239, 0.1119], ["O", 0.2761, 0.2308, 0.7297], ["Nb", 0.6183, 0.4076, 0.0407], ["Ba", 0.7534, 0.8019, 0.2604], ["Nb", 0.9108, 0.0112, 0.097], ["Ba", 0.2547, 0.9713, 0.1142], ["Nb", 0.0921, 0.6148, 0.5249], ["O", 0.991, 0.3098, 0.0695], ["O", 0.4986, 0.9137, 0.9261], ["O", 0.6786, 0.1805, 0.7831], ["N", 0.9382, 0.1026, 0.2268], ["N", 0.5, 0.3619, 0.7059], ["Nb", 0.6487, 0.3268, 0.7196], ["Nb", 0.4787, 0.7715, 0.1991], ["O", 0.9379, 0.8687, 0.7162], ["O", 0.4232, 0.6796, 0.0883], ["Nb", 0.2642, 0.4185, 0.626], ["N", 0.8347, 0.661, 0.7891], ["O", 0.7016, 0.289, 0.0847], ["O", 0.7596, 0.6113, 0.3377], ["O", 0.6101, 0.543, 0.1551], ["O", 0.1716, 0.1199, 0.2514], ["Nb", 0.8817, 0.9601, 0.8299], ["O", 0.37, 0.53, 0.2623], ["Nb", 0.4106, 0.3871, 0.355], ["Nb", 0.236, 0.8551, 0.6233], ["O", 0.935, 0.0983, 0.8082], ["O", 0.0384, 0.1061, 0.0357], ["O", 0.0566, 0.3141, 0.2837], ["N", 0.3658, 0.2908, 0.9387], ["Nb", 0.3459, 0.2713, 0.1159], ["Nb", 0.0552, 0.8232, 0.3027], ["O", 0.1252, 0.7434, 0.6462], ["O", 0.5565, 0.7006, 0.3152], ["O", 0.9305, 0.2992, 0.4903], ["O", 0.0232, 0.9, 0.141], ["Nb", 0.0395, 0.774, 0.0354], ["O", 0.9179, 0.0604, 0.507], ["O", 0.8034, 0.4689, 0.5191], ["O", 0.2751, 0.4748, 0.0648], ["O", 0.4642, 0.0501, 0.7229], ["O", 0.9547, 0.9026, 0.9539], ["Nb", 0.3977, 0.9737, 0.8267], ["O", 0.5745, 0.8734, 0.1414], ["Nb", 0.7673, 0.3251, 0.457], ["Nb", 0.9772, 0.7184, 0.7422], ["O", 0.6902, 0.6593, 0.5952], ["O", 0.6775, 0.7567, 0.9703], ["O", 0.0913, 0.2504, 0.856], ["Nb", 0.6411, 0.5354, 0.3054], ["O", 0.0481, 0.7051, 0.1824], ["N", 0.7324, 0.9483, 0.853], ["N", 0.3073, 0.871, 0.7569], ["O", 0.3385, 0.803, 0.5353], ["O", 0.4988, 0.271, 0.358], ["O", 0.3525, 0.0683, 0.4037], ["O", 0.3055, 0.4555, 0.7758], ["Ba", 0.0563, 0.1468, 0.6481], ["Nb", 0.4354, 0.4006, 0.8498], ["Nb", 0.0682, 0.3325, 0.4464], ["O", 0.3688, 0.8506, 0.247], ["O", 0.9269, 0.8964, 0.3423], ["N", 0.6741, 0.28, 0.5681], ["O", 0.0453, 0.7074, 0.8761], ["O", 0.784, 0.1954, 0.368], ["N", 0.5976, 0.3312, 0.9037], ["N", 0.4801, 0.3752, 0.1272], ["O", 0.1876, 0.9928, 0.5581], ["O", 0.8405, 0.124, 0.995], ["O", 0.5221, 0.496, 0.4076], ["Nb", 0.7796, 0.6484, 0.9381], ["Ba", 0.6099, 0.1298, 0.2249], ["Ba", 0.459, 0.1768, 0.5592], ["Nb", 0.2097, 0.0512, 0.4024], ["N", 0.9598, 0.6126, 0.6177], ["O", 0.2979, 0.3268, 0.2588], ["O", 0.1815, 0.789, 0.0236], ["O", 0.1408, 0.1924, 0.453], ["N", 0.1694, 0.9171, 0.3288], ["O", 0.4832, 0.508, 0.9501], ["Nb", 0.9605, 0.2302, 0.9434], ["Ba", 0.1185, 0.5036, 0.201], ["N", 0.1286, 0.3653, 0.5989], ["O", 0.6211, 0.0877, 0.0005], ["Nb", 0.8577, 0.0528, 0.3747], ["O", 0.7, 0.3926, 0.3311], ["Nb", 0.7, 0.2003, 0.9346], ["Nb", 0.7961, 0.5693, 0.6372], ["O", 0.727, 0.5118, 0.9746], ["O", 0.7241, 0.9865, 0.3598], ["O", 0.2861, 0.0649, 0.9023], ["O", 0.0852, 0.4889, 0.4198]]}, "structure_after_r2scan": {"lattice_angstrom": [[11.534, 0.469, -0.246], [0.469, 12.385, 0.192], [-0.246, 0.192, 11.627]], "sites_fractional": [["O", 0.401, 0.3731, 0.5112], ["Ba", 0.4881, 0.6015, 0.5184], ["Nb", 0.6577, 0.9058, 0.9273], ["O", 0.9076, 0.685, 0.0301], ["Nb", 0.2284, 0.2376, 0.8996], ["Nb", 0.0224, 0.1902, 0.1604], ["N", 0.7422, 0.9488, 0.0587], ["O", 0.6668, 0.508, 0.7178], ["O", 0.2413, 0.5314, 0.5568], ["N", 0.0645, 0.7125, 0.4009], ["O", 0.7963, 0.3196, 0.832], ["O", 0.3994, 0.1583, 0.1591], ["O", 0.1783, 0.2558, 0.064], ["Nb", 0.3853, 0.5398, 0.1718], ["O", 0.2743, 0.2646, 0.7481], ["Nb", 0.6092, 0.4243, 0.0668], ["Ba", 0.8192, 0.7823, 0.4327], ["Nb", 0.8872, 0.0136, 0.0701], ["Ba", 0.3275, 0.9636, 0.1295], ["Nb", 0.0871, 0.5964, 0.5059], ["O", 0.942, 0.3056, 0.0478], ["O", 0.4883, 0.9055, 0.9259], ["O", 0.6069, 0.2057, 0.7806], ["N", 0.8964, 0.1025, 0.2032], ["N", 0.4567, 0.405, 0.7169], ["Nb", 0.6197, 0.3619, 0.7349], ["Nb", 0.5649, 0.7398, 0.1904], ["O", 0.9236, 0.8318, 0.6945], ["O", 0.414, 0.6971, 0.1556], ["Nb", 0.2913, 0.395, 0.6334], ["N", 0.8602, 0.6213, 0.8025], ["O", 0.6738, 0.2835, 0.0991], ["O", 0.8384, 0.6295, 0.274], ["O", 0.6075, 0.5496, 0.1852], ["O", 0.1488, 0.0967, 0.2281], ["Nb", 0.8761, 0.9768, 0.7643], ["O", 0.3926, 0.5285, 0.3299], ["Nb", 0.4582, 0.3499, 0.3633], ["Nb", 0.2313, 0.8253, 0.617], ["O", 0.9341, 0.1137, 0.7891], ["O", 0.0136, 0.1084, 0.0135], ["O", 0.0484, 0.3044, 0.2677], ["N", 0.352, 0.3193, 0.9631], ["Nb", 0.3257, 0.29, 0.1454], ["Nb", 0.0805, 0.82, 0.2797], ["O", 0.1345, 0.7067, 0.6427], ["O", 0.6198, 0.6909, 0.3431], ["O", 0.9138, 0.3362, 0.5175], ["O", 0.9864, 0.8904, 0.1363], ["Nb", 0.0636, 0.7983, 0.0077], ["O", 0.8823, 0.0272, 0.5914], ["O", 0.7555, 0.5196, 0.4884], ["O", 0.2468, 0.49, 0.13], ["O", 0.4278, 0.0394, 0.7022], ["O", 0.9444, 0.9135, 0.9108], ["Nb", 0.3693, 0.9765, 0.8223], ["O", 0.6617, 0.7376, 0.0629], ["Nb", 0.7512, 0.3358, 0.4572], ["Nb", 0.9888, 0.6957, 0.7405], ["O", 0.7027, 0.7075, 0.6012], ["O", 0.7014, 0.7739, 0.8594], ["O", 0.0682, 0.2752, 0.8447], ["Nb", 0.7278, 0.5412, 0.3132], ["O", 0.1141, 0.72, 0.1506], ["N", 0.7206, 0.9864, 0.7961], ["N", 0.2687, 0.8813, 0.7611], ["O", 0.3617, 0.7733, 0.5552], ["O", 0.5322, 0.2165, 0.3846], ["O", 0.3064, 0.0749, 0.4259], ["O", 0.2616, 0.476, 0.7838], ["Ba", 0.1152, 0.1308, 0.6602], ["Nb", 0.3994, 0.4393, 0.8776], ["Nb", 0.0506, 0.3243, 0.4345], ["O", 0.5353, 0.8839, 0.207], ["O", 0.9824, 0.9374, 0.3665], ["N", 0.6757, 0.3083, 0.5908], ["O", 0.0797, 0.7024, 0.88], ["O", 0.7864, 0.1925, 0.4068], ["N", 0.5766, 0.3713, 0.9148], ["N", 0.469, 0.3845, 0.1741], ["O", 0.1538, 0.9496, 0.5406], ["O", 0.7986, 0.1425, 0.9674], ["O", 0.6072, 0.421, 0.3842], ["Nb", 0.777, 0.6535, 0.9546], ["Ba", 0.6236, 0.0914, 0.2248], ["Ba", 0.5988, 0.1018, 0.587], ["Nb", 0.1736, 0.0281, 0.3861], ["N", 0.9507, 0.605, 0.599], ["O", 0.3032, 0.3154, 0.3023], ["O", 0.1865, 0.8709, 0.9926], ["O", 0.0401, 0.1416, 0.4404], ["N", 0.213, 0.8867, 0.3089], ["O", 0.4542, 0.529, 0.9989], ["Nb", 0.9204, 0.24, 0.9036], ["Ba", 0.0137, 0.5102, 0.1715], ["N", 0.1717, 0.3173, 0.5445], ["O", 0.5578, 0.1041, 0.9904], ["Nb", 0.8823, 0.0534, 0.4299], ["O", 0.81, 0.4094, 0.295], ["Nb", 0.643, 0.2078, 0.9419], ["Nb", 0.7828, 0.5848, 0.6462], ["O", 0.7335, 0.5173, 0.0079], ["O", 0.7492, 0.986, 0.3995], ["O", 0.2723, 0.086, 0.9016], ["O", 0.054, 0.4811, 0.4039]]}, "run_times": ["r²SCAN and HSE06 on the channel's crystal in our DFT code (8 atoms): 8 s on 16 vCPUs (Intel Xeon).", "melt, quench and vibrations of the glass with PET-MAD, 6 runs (105 atoms): 2,653 to 2,904 s each on 4 vCPUs (AMD EPYC).", "r²SCAN relaxation of the glass in our DFT code, 6 runs (105 atoms): 193 to 1,558 s each on 16 vCPUs (AMD EPYC, Intel Xeon).", "levels of the glass in our DFT code, once with HSE06 and twice with dielectric-dependent PBE0, 6 runs (105 atoms): 345 to 548 s each on 16 vCPUs (AMD EPYC, Intel Xeon).", "melt and quench of the insulator on the channel with PET-MAD, 10 runs (269 atoms): 1,257 to 3,657 s each on 16 vCPUs (AMD EPYC).", "r²SCAN relaxation of the stack in our DFT code, 10 runs (365 atoms): 200 to 943 s each on 16 vCPUs (AMD EPYC, Intel Xeon)."]}